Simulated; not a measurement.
{"material": "amorphous SiO₂/largely crystalline HfO₂ with an oxide layer of 75% Ta and 25% Al", "family": "dipole layers between amorphous silica and largely crystalline hafnia", "design": {"dopant": "Al", "codopant": "Ta", "share": 75}, "added_cations_1e14_per_cm2": {"Al": 1.81, "Ta": 5.44}, "method": "Learned potentials made this structure. NEP89 quenched the two films, and PET-MAD relaxed them, and then, with every mass set to 25 u, melted the middle of the stack at 5000 K, held it at 3200 K for 4.5 ps, cooled it to 1400 K in 9 ps and then to 100 K, and relaxed it. r²SCAN at 500 eV (PAW, Γ point, dipole correction) then relaxed it for up to 12 steps, towards 0.12 eV/Å. Atoms tagged 0 stayed where the potentials put them, and those tagged 2 moved as one body. The undoped stacks' and crystalline oxides' values were calculated beforehand in the DFT code, with the same PAW files. A threshold shift is the vacuum step of a blank, which is the same stack with a layer of HfO₂, less this stack's.", "check_against_measurements": "This method missed its check: for six elements, differences between mean shifts were 0.32 V off, where 0.25 was allowed and predicting no change gives 0.44. That supports a large change's direction, and not its size. The other quantities are unchecked. Measured with Al alone, in other stacks: +40 mV for each 10¹⁴/cm² (Suarez-Segovia et al., IEEE Electron Device Letters), and +0.12 V for 0.56 nm of its oxide (Zheng et al., IEEE Transactions on Electron Devices, 2022).", "limits": "There is no silicon channel, gate metal or fixed charge, and the layer was put at the interface by hand. The potentials have no explicit long-range electrostatics. PET-MAD's energies favour large dipoles more than r²SCAN's do, so it probably exaggerates differences between layers. The slab's free faces can set its gap. The melt's height is fixed by an assumed volume for each oxide, which the added thickness mostly repeats.", "note": "This is one small glass. Its step scatters from glass to glass by 0.6 to 1.2 V, depending on the layer, so only the mean of many is a prediction. A state's shares are as the DFT code divides it among the atoms, and another division would give other shares.", "zero_of_the_shifts": "The blank only adds HfO₂ to HfO₂, which should shift nothing, yet its vacuum step lies 0.26 ± 0.05 V from that of the stack with no layer, for an unknown cause. So the zero of these shifts is unsure by about that much, and those from the blank were mostly more negative than the measured ones.", "threshold_shift_of_all_cells_V": {"mean": 0.017, "standard_error": 0.079, "cells": 126, "mean_from_the_stack_with_no_layer": 0.278}, "r2SCAN": {"vacuum_step_hafnia_less_silica_eV": -0.714, "slab_gap_eV": 3.437, "highest_filled_state_shares": {"Si": 0.0, "O": 0.96, "Hf": 0.04, "Ta": 0.0, "Al": 0.0}, "lowest_empty_state_shares": {"Si": 0.02, "O": 0.36, "Hf": 0.02, "Ta": 0.6, "Al": 0.0}, "threshold_shift_V": -0.552, "largest_force_left_eV_per_angstrom": 0.118, "dopants": {"Al": {"effective_coordination_number": 3.95, "oxygen_bond_angstrom": 1.761, "share_of_its_oxygens_on_Si": 0.5, "share_of_its_oxygens_on_Hf": 0.38}, "Ta": {"effective_coordination_number": 4.77, "oxygen_bond_angstrom": 1.925, "share_of_its_oxygens_on_Si": 0.36, "share_of_its_oxygens_on_Hf": 0.48}}, "Si_O_Si_bridges": 41, "oxygens_on_one_Si": 14, "O_O_bonds": 0}, "structure_from_the_learned_potentials": {"cell_angstrom": [10.5, 10.5, 30.0], "elements": "Si O Si O O O O O O Si O O Si O O O Si O O O Si O O O Si O O O O O Si O Si Si Si Si Si Si O O O O O Si Si O O O Si O O Si O Si Si O O Si O Si O O O O Si O O O O O Si O O O O Hf O O O O Hf O O Hf O Hf Hf O O O O O Hf O Hf O Hf O Hf Hf Hf O Hf O Hf O Hf O Hf O O Hf O O Hf O Hf O O O O O O Hf Hf Hf Hf O O O O Hf O O O O O O O O O Hf O O Ta O O Al O O O Ta O O O Al O O O O Ta O Ta O O O O O Ta Ta", "tags": "11010110011110111000000011111010111100011100100100101001100110111001000112222112122212121111211211121212221122211211221112111221122222221111221211111111111111111111111111", "positions_angstrom": [[9.744, 5.04, 11.899], [9.32, 0.541, 12.09], [9.562, 9.841, 6.755], [9.362, 8.948, 18.908], [8.583, 8.67, 6.147], [0.293, 5.294, 10.703], [9.868, 1.274, 14.684], [3.155, 3.699, 8.31], [9.185, 4.072, 6.051], [1.752, 3.093, 16.264], [3.247, 0.478, 10.141], [3.303, 9.96, 12.511], [6.579, 8.479, 9.813], [2.905, 9.26, 8.043], [5.284, 9.344, 9.324], [6.027, 3.547, 10.29], [3.672, 9.552, 9.425], [1.441, 1.63, 7.746], [7.373, 2.01, 6.23], [2.531, 6.176, 7.76], [7.741, 3.559, 6.682], [5.068, 5.57, 8.04], [2.299, 7.861, 5.82], [6.284, 1.317, 8.502], [3.091, 0.899, 11.739], [1.524, 3.172, 10.119], [7.65, 9.459, 13.344], [4.462, 3.448, 14.484], [0.332, 8.742, 14.17], [8.574, 0.166, 7.772], [7.213, 8.273, 14.387], [7.752, 3.458, 8.337], [5.554, 6.694, 12.285], [6.94, 2.541, 9.365], [7.251, 3.527, 11.459], [8.483, 9.621, 11.972], [7.122, 0.737, 7.245], [2.515, 6.272, 6.143], [0.587, 4.054, 7.766], [4.231, 7.54, 12.689], [8.199, 4.892, 11.503], [3.06, 5.404, 10.156], [2.121, 0.061, 5.842], [1.067, 1.28, 6.177], [0.209, 7.849, 12.859], [4.037, 5.784, 5.666], [10.129, 0.573, 5.843], [3.205, 8.361, 10.392], [3.575, 5.255, 8.595], [0.416, 9.106, 7.267], [5.176, 5.148, 12.271], [7.108, 8.424, 6.846], [1.654, 7.758, 12.21], [5.492, 5.781, 6.48], [1.964, 9.177, 6.717], [6.148, 7.274, 10.835], [6.611, 7.065, 13.484], [1.657, 3.068, 8.482], [7.347, 8.009, 8.406], [1.807, 4.631, 10.862], [7.56, 9.497, 10.652], [6.373, 9.893, 6.687], [10.072, 3.645, 12.755], [2.042, 4.606, 12.48], [3.105, 8.422, 11.993], [0.985, 2.749, 5.468], [1.237, 5.369, 5.595], [8.019, 2.322, 10.6], [6.233, 7.219, 6.214], [6.572, 4.59, 6.154], [0.334, 4.105, 6.165], [8.5, 7.734, 15.199], [2.778, 8.557, 16.175], [2.336, 8.02, 22.711], [0.574, 3.087, 24.527], [4.085, 6.907, 22.998], [5.831, 5.5, 22.512], [9.559, 1.172, 18.889], [8.108, 10.301, 16.854], [7.59, 0.28, 24.463], [5.723, 0.483, 20.232], [4.081, 3.091, 24.525], [0.58, 0.278, 24.469], [4.079, 1.656, 23.0], [7.597, 1.498, 20.792], [0.585, 6.904, 23.005], [7.919, 2.633, 18.973], [7.577, 3.09, 24.522], [0.6, 9.32, 20.678], [2.226, 6.441, 18.449], [2.189, 3.899, 19.818], [6.504, 1.59, 15.725], [9.328, 4.24, 24.1], [4.038, 1.379, 20.891], [5.821, 7.894, 20.401], [2.324, 0.243, 22.515], [0.523, 7.99, 19.038], [10.162, 5.124, 15.328], [9.567, 1.123, 16.717], [2.327, 4.239, 24.1], [2.469, 10.335, 20.483], [5.829, 2.771, 22.705], [2.422, 5.708, 20.378], [4.078, 5.531, 24.466], [0.575, 1.653, 22.998], [4.092, 8.339, 24.526], [9.002, 5.554, 20.244], [7.245, 4.61, 19.158], [5.83, 4.241, 24.094], [7.585, 8.34, 24.524], [5.836, 8.023, 22.703], [9.282, 6.456, 16.447], [1.363, 2.999, 14.66], [9.328, 5.5, 22.519], [0.835, 2.539, 19.383], [0.672, 1.362, 20.938], [9.338, 9.492, 24.096], [9.339, 8.021, 22.711], [2.256, 9.082, 18.775], [0.538, 6.538, 20.682], [7.571, 6.81, 20.903], [0.59, 8.336, 24.532], [5.93, 7.035, 18.648], [2.957, 10.432, 17.338], [9.227, 10.28, 20.363], [7.581, 1.656, 22.994], [5.838, 9.489, 24.095], [9.632, 3.677, 19.876], [6.374, 1.39, 18.488], [5.833, 0.247, 22.512], [7.576, 5.532, 24.472], [7.585, 6.906, 22.999], [4.082, 0.28, 24.468], [2.326, 2.768, 22.715], [9.334, 0.246, 22.508], [2.322, 5.495, 22.516], [4.483, 6.184, 16.69], [3.017, 2.204, 16.671], [4.381, 9.358, 20.586], [9.552, 6.301, 18.504], [0.579, 5.528, 24.477], [2.337, 9.489, 24.1], [0.484, 7.623, 16.81], [9.328, 2.774, 22.706], [1.198, 4.936, 14.234], [4.002, 2.147, 12.1], [6.196, 8.929, 15.485], [4.953, 3.472, 12.778], [4.954, 9.912, 18.109], [0.589, 2.686, 17.28], [7.412, 5.644, 16.517], [10.405, 1.741, 13.024], [0.978, 10.472, 16.512], [4.109, 6.67, 20.852], [9.589, 8.427, 11.858], [1.032, 8.911, 15.719], [10.254, 6.2, 13.02], [8.476, 2.704, 17.116], [1.539, 1.253, 12.288], [2.294, 1.093, 18.887], [2.744, 6.652, 16.604], [4.407, 0.497, 15.941], [6.217, 10.396, 16.713], [5.276, 3.728, 17.331], [2.111, 4.686, 16.232], [7.145, 9.461, 20.354], [2.105, 6.499, 14.7], [6.677, 3.042, 12.844], [6.112, 5.421, 17.726], [4.882, 2.481, 15.957]]}, "structure_after_r2SCAN": {"cell_angstrom": [10.5, 10.5, 30.0], "elements": "Si O Si O O O O O O Si O O Si O O O Si O O O Si O O O Si O O O O O Si O Si Si Si Si Si Si O O O O O Si Si O O O Si O O Si O Si Si O O Si O Si O O O O Si O O O O O Si O O O O Hf O O O O Hf O O Hf O Hf Hf O O O O O Hf O Hf O Hf O Hf Hf Hf O Hf O Hf O Hf O Hf O O Hf O O Hf O Hf O O O O O O Hf Hf Hf Hf O O O O Hf O O O O O O O O O Hf O O Ta O O Al O O O Ta O O O Al O O O O Ta O Ta O O O O O Ta Ta", "tags": "11010110011110111000000011111010111100011100100100101001100110111001000112222112122212121111211211121212221122211211221112111221122222221111221211111111111111111111111111", "positions_angstrom": [[9.702, 4.835, 11.872], [9.264, 0.311, 12.061], [9.562, 9.841, 6.755], [9.254, 8.328, 18.812], [8.583, 8.67, 6.147], [0.253, 5.15, 10.691], [9.778, 0.912, 14.645], [3.155, 3.699, 8.31], [9.185, 4.072, 6.051], [1.573, 2.628, 16.198], [3.22, 0.368, 10.165], [3.225, 9.796, 12.523], [6.532, 8.343, 9.819], [2.905, 9.26, 8.043], [5.252, 9.236, 9.348], [6.005, 3.477, 10.286], [3.644, 9.461, 9.445], [1.441, 1.63, 7.746], [7.373, 2.01, 6.23], [2.531, 6.176, 7.76], [7.741, 3.559, 6.682], [5.068, 5.57, 8.04], [2.299, 7.861, 5.82], [6.284, 1.317, 8.502], [3.03, 0.74, 11.758], [1.535, 3.089, 10.105], [7.705, 9.176, 13.424], [4.387, 3.158, 14.515], [0.22, 8.389, 14.195], [8.574, 0.166, 7.772], [7.18, 7.94, 14.371], [7.752, 3.458, 8.337], [5.511, 6.498, 12.209], [6.953, 2.521, 9.359], [7.189, 3.418, 11.484], [8.465, 9.373, 12.015], [7.122, 0.737, 7.245], [2.515, 6.272, 6.143], [0.587, 4.054, 7.766], [4.238, 7.408, 12.634], [8.144, 4.773, 11.529], [3.013, 5.367, 10.154], [2.121, 0.061, 5.842], [1.067, 1.28, 6.177], [0.176, 7.579, 12.838], [4.037, 5.784, 5.666], [10.129, 0.573, 5.843], [3.136, 8.257, 10.378], [3.575, 5.255, 8.595], [0.416, 9.106, 7.267], [5.08, 4.964, 12.259], [7.108, 8.424, 6.846], [1.644, 7.545, 12.231], [5.492, 5.781, 6.48], [1.964, 9.177, 6.717], [6.073, 7.064, 10.736], [6.631, 6.806, 13.352], [1.657, 3.068, 8.482], [7.347, 8.009, 8.406], [1.791, 4.536, 10.86], [7.486, 9.296, 10.738], [6.373, 9.893, 6.687], [10.02, 3.416, 12.69], [2.003, 4.394, 12.467], [3.066, 8.262, 11.984], [0.985, 2.749, 5.468], [1.237, 5.369, 5.595], [8.004, 2.256, 10.602], [6.233, 7.219, 6.214], [6.572, 4.59, 6.154], [0.334, 4.105, 6.165], [8.383, 7.3, 15.239], [2.672, 8.052, 16.172], [2.214, 7.211, 22.679], [0.451, 2.278, 24.494], [3.963, 6.097, 22.966], [5.708, 4.691, 22.48], [9.461, 0.538, 18.82], [7.979, 9.792, 16.736], [7.467, -0.529, 24.431], [5.61, -0.248, 20.158], [3.959, 2.282, 24.492], [0.457, -0.531, 24.437], [3.956, 0.846, 22.967], [7.503, 0.753, 20.748], [0.463, 6.094, 22.972], [7.832, 1.995, 18.968], [7.454, 2.28, 24.49], [0.467, 8.606, 20.645], [2.104, 5.845, 18.467], [2.074, 3.218, 19.754], [6.34, 1.158, 15.704], [9.205, 3.43, 24.067], [3.926, 0.625, 20.848], [5.704, 7.167, 20.41], [2.201, -0.566, 22.482], [0.408, 7.344, 19.025], [10.006, 4.714, 15.237], [9.449, 0.581, 16.647], [2.204, 3.429, 24.067], [2.354, 9.661, 20.423], [5.706, 1.962, 22.672], [2.292, 4.998, 20.356], [3.955, 4.721, 24.433], [0.452, 0.844, 22.965], [3.969, 7.53, 24.494], [8.925, 4.882, 20.211], [7.152, 3.966, 19.111], [5.708, 3.431, 24.061], [7.462, 7.53, 24.492], [5.713, 7.214, 22.67], [9.118, 5.961, 16.441], [1.212, 2.602, 14.573], [9.206, 4.69, 22.486], [0.712, 1.863, 19.341], [0.545, 0.638, 20.88], [9.216, 8.682, 24.063], [9.216, 7.212, 22.678], [2.113, 8.489, 18.715], [0.41, 5.824, 20.666], [7.454, 6.069, 20.879], [0.467, 7.527, 24.499], [5.873, 6.409, 18.616], [2.838, 9.894, 17.283], [9.107, 9.615, 20.299], [7.458, 0.846, 22.961], [5.715, 8.679, 24.062], [9.524, 3.003, 19.874], [6.305, 0.744, 18.449], [5.71, -0.563, 22.48], [7.454, 4.723, 24.439], [7.462, 6.097, 22.966], [3.959, -0.529, 24.435], [2.204, 1.958, 22.682], [9.211, -0.563, 22.476], [2.199, 4.686, 22.484], [4.361, 5.618, 16.708], [2.835, 1.717, 16.549], [4.266, 8.623, 20.508], [9.449, 5.68, 18.473], [0.457, 4.719, 24.444], [2.214, 8.68, 24.067], [0.396, 7.048, 16.783], [9.205, 1.964, 22.674], [1.08, 4.578, 14.208], [3.948, 1.973, 12.139], [6.067, 8.519, 15.405], [4.884, 3.3, 12.82], [4.799, 9.384, 18.07], [0.448, 2.177, 17.235], [7.293, 5.046, 16.453], [10.336, 1.504, 13.025], [0.839, 9.943, 16.513], [4.006, 5.907, 20.812], [9.577, 8.189, 11.829], [0.92, 8.377, 15.742], [10.221, 5.949, 13.012], [8.358, 2.144, 17.12], [1.46, 1.071, 12.227], [2.193, 0.493, 18.85], [2.638, 6.14, 16.636], [4.274, 0.024, 15.908], [6.078, 9.954, 16.689], [5.083, 3.146, 17.394], [1.935, 4.224, 16.19], [7.019, 8.74, 20.292], [2.023, 6.09, 14.711], [6.611, 2.895, 12.851], [6.029, 4.806, 17.704], [4.706, 2.036, 15.912]]}, "run_times": ["melt and quench of 2 cells with the learned potential PET-MAD, 64 runs (170 atoms): 2,696 to 5,265 s each on 4 vCPUs (AMD EPYC, Intel Xeon).", "r²SCAN relaxation, 128 runs (170 atoms): 122 to 1,030 s each on 16 vCPUs (AMD EPYC, Intel Xeon).", "HSE06 single point, 4 runs (170 atoms): 577 to 1,175 s each on 16 vCPUs (Intel Xeon)."]}